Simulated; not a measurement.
{"formula": "Sr2NiZn3Ge4", "space_group": "P-4m2", "property": "electric field gradients and quadrupole couplings", "method": {"name": "r²SCAN", "program": "our DFT code", "known_error": "In our tests on 74 crystals, 83 quadrupole couplings of various elements lay typically 10% from the measured ones, and within 25% four times in five, though small ones can be far off."}, "notes": ["The gradients are for atoms at rest. Vzz is the tensor's principal value of largest size. A coupling is the size of eQVzz/h, for the isotope's tabulated quadrupole moment Q (Stone, IAEA, INDC(NDS)-0833, 2021). A site's number counts its element's sites in the structure's order.", "The gradient at Ni is less sure than the known error says. In our repeats of gradients over 0.3 × 10²¹ V/m² that passed our other checks, our DFT code's and VASP's sizes differed by over a quarter at 17 of 48 sites of Ni and 12 of 44 of Ir, against 4% of all others."], "caution": "Some of these results are doubtful; see the notes after them.", "structure": {"cell": {"a": 4.324, "c": 10.405}, "sites": [["Sr", "2g", 0, 0.5, 0.2431], ["Ni", "1a", 0, 0, 0], ["Zn", "1b", 0.5, 0.5, 0], ["Zn", "2g", 0, 0.5, 0.6375], ["Ge", "1c", 0.5, 0.5, 0.5], ["Ge", "1d", 0, 0, 0.5], ["Ge", "2g", 0, 0.5, 0.8798]], "relaxed_in": "r²SCAN", "starting_structure": "a calculated one from the Alexandria database"}, "values": {"sites": {"Sr": {"Vzz_1e21_V_per_m2": -1.46, "asymmetry": 0.6, "isotope": "87Sr", "quadrupole_coupling_size_MHz": 10.7, "highest_NQR_line_MHz": 1.74}, "Ni": {"Vzz_1e21_V_per_m2": 0.13, "asymmetry": 0.0, "isotope": "61Ni", "quadrupole_coupling_size_MHz": 0.516, "highest_NQR_line_MHz": 0.258}, "Zn1": {"Vzz_1e21_V_per_m2": -0.62, "asymmetry": 0.0, "Vzz_axis": "along c", "isotope": "67Zn", "quadrupole_coupling_size_MHz": 1.83, "highest_NQR_line_MHz": 0.55}, "Zn2": {"Vzz_1e21_V_per_m2": -1.88, "asymmetry": 0.05, "Vzz_axis": "along c (towards a neighbouring Ge)", "isotope": "67Zn", "quadrupole_coupling_size_MHz": 5.55, "highest_NQR_line_MHz": 1.66}, "Ge1": {"Vzz_1e21_V_per_m2": -12.5, "asymmetry": 0.0, "isotope": "73Ge", "quadrupole_coupling_size_MHz": 59.2, "highest_NQR_line_MHz": 9.87}, "Ge2": {"Vzz_1e21_V_per_m2": -11.5, "asymmetry": 0.0, "isotope": "73Ge", "quadrupole_coupling_size_MHz": 54.4, "highest_NQR_line_MHz": 9.06}, "Ge3": {"Vzz_1e21_V_per_m2": 2.77, "asymmetry": 0.86, "isotope": "73Ge", "quadrupole_coupling_size_MHz": 13.1, "highest_NQR_line_MHz": 2.05}}}, "ground_state": {"method": "r²SCAN", "program": "our DFT code", "energy_above_hull_meV_per_atom": 57, "magnetic_order": "none"}, "notes_on_the_results": {"notes": ["At Zn1, a coarser mesh of k-points changes the gradient by 14%.", "At Sr, Ni, Ge1, Ge2 and Ge3, a coarser mesh of k-points may change the gradient by up to a quarter, or by 0.04 × 10²¹ V/m² where it is small.", "Where the asymmetry is near 1, Vzz's sign and axis say little."]}, "run_times": {"this_property": ["Our DFT code, r²SCAN single point with electric field gradients (10 atoms, 2,000 k-points): 32 s on 16 vCPUs (AMD EPYC).", "Our DFT code, r²SCAN single point with electric field gradients (10 atoms, 968 k-points): 59 s on 4 vCPUs (AMD EPYC).", "Together these used 12 vCPU-minutes."]}}